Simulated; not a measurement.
{"material": "amorphous SiO₂/largely crystalline HfO₂ with an oxide layer of 50% Be and 50% Tm", "family": "dipole layers between amorphous silica and largely crystalline hafnia", "design": {"dopant": "Be", "codopant": "Tm", "share": 50}, "added_cations_1e14_per_cm2": {"Be": 3.63, "Tm": 3.63}, "method": "Learned potentials made this structure. NEP89 quenched the two films, and PET-MAD relaxed them, and then, with every mass set to 25 u, melted the middle of the stack at 5000 K, held it at 3200 K for 4.5 ps, cooled it to 1400 K in 9 ps and then to 100 K, and relaxed it. r²SCAN in our DFT code at 500 eV (PAW, Γ point, dipole correction) then relaxed it for up to 12 steps, towards 0.12 eV/Å. Atoms tagged 0 stayed where the potentials put them, and those tagged 2 moved as one body. The undoped stacks' and crystalline oxides' values were calculated beforehand in our DFT code, with the same PAW files. A threshold shift is the vacuum step of a blank, which is the same stack with a layer of HfO₂, less this stack's. The learned potential is poor for open 4f shells, so it melted Lu in place of Tm, and only the DFT relaxation tells the two apart. There Tm is trivalent, with its 4f electrons held in the core, so their levels are left out of the gap.", "check_against_measurements": "This method missed its check: for six elements, differences between mean shifts were 0.32 V off, where 0.25 was allowed and predicting no change gives 0.44. That supports a large change's direction, and not its size. The other quantities are unchecked. No measured shift was compared for Be. No measured shift was compared for Tm.", "limits": "There is no silicon channel, gate metal or fixed charge, and the layer was put at the interface by hand. The potentials have no explicit long-range electrostatics. PET-MAD's energies favour large dipoles more than r²SCAN's do, so it probably exaggerates differences between layers. The slab's free faces can set its gap. The melt's height is fixed by an assumed volume for each oxide, which the added thickness mostly repeats.", "note": "This is one small glass. Its step scatters from glass to glass by 0.6 to 1.2 V, depending on the layer, so only the mean of many is a prediction. A state's shares are as our DFT code divides it among the atoms, and another division would give other shares.", "caution": "Some of these results are doubtful; see the notes after them.", "zero_of_the_shifts": "The blank only adds HfO₂ to HfO₂, which should shift nothing, yet its vacuum step lies 0.26 ± 0.05 V from that of the stack with no layer, for an unknown cause. So the zero of these shifts is unsure by about that much, and those from the blank were mostly more negative than the measured ones. This layer's mean shift is negative from the blank and positive from the stack with no layer, so the calculation doesn't show which way it moves a threshold.", "threshold_shift_of_all_cells_V": {"mean": -0.06, "standard_error": 0.083, "cells": 127, "mean_from_the_stack_with_no_layer": 0.203}, "r2SCAN": {"vacuum_step_hafnia_less_silica_eV": -1.746, "slab_gap_eV": 3.74, "highest_filled_state_shares": {"O": 0.94, "Si": 0.02, "Hf": 0.0, "Be": 0.02, "Tm": 0.02}, "lowest_empty_state_shares": {"O": 0.36, "Si": 0.0, "Hf": 0.62, "Be": 0.01, "Tm": 0.01}, "threshold_shift_V": 0.284, "largest_force_left_eV_per_angstrom": 0.692, "dopants": {"Be": {"effective_coordination_number": 3.51, "oxygen_bond_angstrom": 1.619, "share_of_its_oxygens_on_Si": 0.14, "share_of_its_oxygens_on_Hf": 0.86}, "Tm": {"effective_coordination_number": 5.04, "oxygen_bond_angstrom": 2.206, "share_of_its_oxygens_on_Si": 0.47, "share_of_its_oxygens_on_Hf": 0.65}}, "Si_O_Si_bridges": 43, "oxygens_on_one_Si": 10, "O_O_bonds": 0}, "structure_from_the_learned_potentials": {"cell_angstrom": [10.5, 10.5, 29.0], "elements": "O Si O O O O O O O O O O O Si Si Si O O Si Si O O O O Si Si O Si Si O Si O Si O O O O Si O Si Si O O O Si O O O O O Si O O O O O O O Si O Si O Si O O Si Si Si Si O O O Hf O O Hf Hf O O O O O O O O O O O O Hf O O O Hf O Hf O O O O O O Hf O Hf O O Hf Hf Hf O O Hf O O O Hf Hf O O O O Hf O Hf Hf O Hf O Hf O Hf O O Hf Hf O O O Hf O O O Hf O Be O O Tm O Tm Be O O Tm Tm O O Be O Be O", "tags": "011001110001000011001101111100011001001110000010100101100001111000110011111211222221112122211112112122211122112122221122112121221122211222111212111111111111111111", "positions_angstrom": [[9.02, 7.674, 6.361], [8.156, 7.895, 12.469], [3.281, 7.412, 10.937], [6.569, 7.898, 8.971], [5.704, 0.952, 8.013], [2.229, 0.837, 15.35], [7.238, 6.548, 12.68], [2.408, 1.428, 10.438], [7.184, 9.766, 6.423], [5.627, 4.313, 5.795], [6.888, 3.154, 7.68], [0.519, 2.534, 11.858], [9.786, 10.264, 6.321], [10.114, 6.482, 6.699], [3.222, 9.884, 6.641], [6.782, 3.162, 6.052], [10.375, 7.556, 17.016], [1.874, 7.221, 13.175], [4.653, 4.762, 7.061], [9.652, 3.538, 6.336], [5.648, 6.0, 10.641], [0.722, 7.144, 10.813], [3.261, 10.345, 8.193], [5.906, 2.422, 10.067], [5.926, 5.733, 12.2], [1.987, 7.821, 10.028], [1.812, 9.408, 9.957], [9.423, 8.664, 16.337], [9.175, 4.836, 8.958], [6.327, 1.685, 5.561], [5.993, 0.391, 6.489], [7.166, 10.468, 10.171], [3.45, 7.343, 12.523], [0.166, 2.249, 6.194], [3.303, 5.57, 6.636], [9.697, 7.546, 12.946], [5.41, 5.811, 8.027], [2.508, 6.942, 7.053], [3.897, 8.729, 13.176], [7.249, 3.11, 13.145], [7.644, 8.996, 9.633], [2.224, 7.022, 8.646], [3.272, 8.268, 6.561], [9.987, 6.098, 8.291], [8.67, 9.215, 6.852], [1.891, 0.118, 6.02], [8.293, 8.206, 10.882], [4.352, 3.371, 7.897], [7.039, 1.693, 12.334], [10.084, 5.055, 5.889], [0.534, 0.724, 6.724], [8.843, 3.53, 12.945], [1.067, 7.062, 6.342], [1.487, 0.105, 12.629], [6.216, 4.185, 12.513], [8.748, 9.251, 8.473], [8.274, 3.358, 5.48], [9.363, 3.619, 7.919], [5.638, 2.512, 8.486], [2.839, 2.286, 13.08], [6.26, 1.093, 10.964], [0.344, 5.141, 12.549], [10.101, 3.837, 11.896], [4.597, 10.316, 5.921], [0.81, 0.624, 8.353], [6.348, 6.304, 9.227], [1.857, 1.561, 12.03], [0.475, 6.741, 12.355], [2.168, 0.381, 9.243], [7.698, 5.417, 9.222], [7.384, 9.051, 13.246], [9.651, 4.291, 10.41], [0.584, 0.655, 16.51], [1.506, 2.107, 17.802], [9.301, 1.869, 18.488], [2.007, 0.781, 23.088], [2.042, 3.836, 16.866], [0.158, 8.59, 19.816], [3.756, 7.18, 23.519], [3.756, 9.987, 23.46], [7.254, 9.989, 23.468], [7.258, 1.93, 23.518], [3.756, 4.738, 23.465], [6.972, 3.135, 14.763], [6.94, 0.861, 19.264], [3.671, 8.941, 19.89], [8.996, 4.784, 21.512], [8.068, 3.675, 17.056], [9.005, 7.505, 21.704], [9.005, 0.783, 23.09], [5.505, 10.032, 21.506], [5.108, 7.418, 18.323], [1.709, 9.881, 17.651], [5.586, 4.06, 16.191], [0.429, 0.716, 19.793], [2.006, 6.032, 23.092], [9.104, 9.968, 17.386], [7.288, 3.396, 19.885], [8.995, 10.033, 21.506], [7.975, 7.985, 15.945], [7.254, 4.74, 23.473], [5.505, 4.784, 21.511], [5.507, 0.782, 23.091], [3.959, 9.262, 15.654], [5.591, 9.595, 19.304], [9.205, 5.944, 19.067], [3.756, 1.928, 23.518], [0.257, 3.368, 21.992], [0.309, 6.919, 18.773], [2.298, 10.409, 19.412], [2.004, 4.78, 21.509], [9.536, 1.752, 15.691], [3.758, 8.618, 21.989], [2.007, 2.253, 21.7], [5.506, 7.505, 21.706], [2.003, 10.028, 21.505], [9.6, 3.881, 15.578], [5.547, 2.55, 19.228], [0.254, 9.987, 23.457], [0.257, 7.18, 23.518], [5.835, 9.916, 17.346], [3.636, 3.714, 19.762], [0.257, 8.617, 21.988], [3.68, 5.182, 16.853], [7.256, 3.373, 21.995], [8.953, 4.005, 18.899], [7.258, 7.181, 23.52], [3.757, 3.369, 21.991], [0.13, 4.457, 17.23], [4.197, 5.69, 18.705], [0.258, 1.928, 23.517], [9.005, 6.034, 23.095], [5.508, 2.255, 21.706], [7.406, 8.918, 19.838], [8.933, 10.469, 19.476], [5.507, 6.033, 23.096], [9.006, 2.257, 21.704], [0.255, 4.738, 23.463], [5.006, 0.339, 11.558], [4.346, 0.64, 16.344], [2.055, 5.672, 18.943], [2.006, 7.502, 21.702], [0.451, 3.535, 19.806], [7.256, 8.622, 21.992], [5.72, 2.199, 17.248], [2.549, 2.418, 14.572], [5.79, 0.742, 15.079], [6.276, 5.948, 15.767], [2.022, 9.428, 14.196], [5.658, 4.442, 18.226], [5.609, 8.012, 16.363], [0.373, 2.087, 19.037], [10.493, 9.465, 15.339], [3.74, 2.837, 15.769], [7.694, 1.417, 16.741], [5.584, 10.054, 13.355], [8.915, 5.57, 15.06], [4.122, 0.868, 18.962], [7.786, 6.417, 15.516], [4.53, 6.199, 12.944], [1.926, 4.406, 19.956], [1.252, 3.429, 15.138]]}, "structure_after_r2SCAN": {"cell_angstrom": [10.5, 10.5, 29.0], "elements": "O Si O O O O O O O O O O O Si Si Si O O Si Si O O O O Si Si O Si Si O Si O Si O O O O Si O Si Si O O O Si O O O O O Si O O O O O O O Si O Si O Si O O Si Si Si Si O O O Hf O O Hf Hf O O O O O O O O O O O O Hf O O O Hf O Hf O O O O O O Hf O Hf O O Hf Hf Hf O O Hf O O O Hf Hf O O O O Hf O Hf Hf O Hf O Hf O Hf O O Hf Hf O O O Hf O O O Hf O Be O O Tm O Tm Be O O Tm Tm O O Be O Be O", "tags": "011001110001000011001101111100011001001110000010100101100001111000110011111211222221112122211112112122211122112122221122112121221122211222111212111111111111111111", "positions_angstrom": [[9.02, 7.674, 6.361], [8.09, 7.834, 12.554], [3.25, 7.314, 10.91], [6.569, 7.898, 8.971], [5.704, 0.952, 8.013], [2.578, 0.958, 15.241], [7.264, 6.434, 12.602], [2.493, 1.464, 10.374], [7.184, 9.766, 6.423], [5.627, 4.313, 5.795], [6.888, 3.154, 7.68], [0.705, 2.596, 11.859], [9.786, 10.264, 6.321], [10.114, 6.482, 6.699], [3.222, 9.884, 6.641], [6.782, 3.162, 6.052], [11.096, 7.492, 16.778], [1.891, 7.229, 13.17], [4.653, 4.762, 7.061], [9.652, 3.538, 6.336], [5.636, 5.938, 10.623], [0.672, 7.233, 10.82], [3.261, 10.345, 8.193], [5.915, 2.458, 10.066], [5.917, 5.643, 12.175], [1.974, 7.822, 10.024], [1.841, 9.417, 9.977], [10.06, 8.614, 16.269], [9.175, 4.836, 8.958], [6.327, 1.685, 5.561], [5.993, 0.391, 6.489], [7.198, 10.539, 10.069], [3.451, 7.275, 12.49], [0.166, 2.249, 6.194], [3.303, 5.57, 6.636], [9.658, 7.539, 12.948], [5.41, 5.811, 8.027], [2.508, 6.942, 7.053], [3.971, 8.666, 13.052], [7.389, 3.077, 13.041], [7.624, 9.026, 9.63], [2.224, 7.022, 8.646], [3.272, 8.268, 6.561], [9.987, 6.098, 8.291], [8.67, 9.215, 6.852], [1.891, 0.118, 6.02], [8.125, 8.37, 11.031], [4.352, 3.371, 7.897], [7.09, 1.644, 12.285], [10.084, 5.055, 5.889], [0.534, 0.724, 6.724], [8.917, 3.506, 12.71], [1.067, 7.062, 6.342], [1.684, 0.184, 12.611], [6.229, 4.112, 12.57], [8.748, 9.251, 8.473], [8.274, 3.358, 5.48], [9.363, 3.619, 7.919], [5.638, 2.512, 8.486], [3.104, 2.351, 12.958], [6.277, 1.101, 10.908], [0.429, 5.168, 12.484], [10.236, 3.857, 11.81], [4.597, 10.316, 5.921], [0.81, 0.624, 8.353], [6.348, 6.304, 9.227], [2.048, 1.625, 11.985], [0.48, 6.778, 12.358], [2.168, 0.381, 9.243], [7.698, 5.417, 9.222], [7.226, 8.772, 13.575], [9.775, 4.3, 10.34], [0.925, 0.738, 16.574], [2.133, 2.156, 17.59], [10.082, 1.872, 18.284], [2.743, 0.578, 22.865], [2.726, 3.893, 16.754], [1.409, 8.216, 19.503], [4.492, 6.977, 23.297], [4.492, 9.784, 23.238], [7.991, 9.786, 23.245], [7.994, 1.727, 23.296], [4.493, 4.534, 23.243], [7.339, 3.074, 14.687], [7.484, 0.83, 19.152], [4.411, 8.514, 19.653], [9.733, 4.581, 21.289], [8.607, 3.731, 16.951], [9.742, 7.302, 21.482], [9.742, 0.58, 22.868], [6.241, 9.829, 21.284], [5.872, 7.532, 17.854], [2.346, 9.819, 17.183], [6.222, 4.174, 16.135], [1.115, 0.48, 19.438], [2.743, 5.828, 22.87], [9.806, 9.846, 17.4], [7.959, 3.289, 19.687], [9.732, 9.829, 21.283], [8.652, 7.901, 15.891], [7.991, 4.536, 23.251], [6.242, 4.58, 21.288], [6.244, 0.579, 22.869], [4.526, 9.439, 15.381], [6.242, 9.45, 18.938], [9.816, 5.895, 18.952], [4.492, 1.725, 23.295], [0.994, 3.165, 21.77], [1.004, 6.553, 18.415], [2.743, 9.738, 19.105], [2.74, 4.576, 21.287], [9.964, 1.76, 15.522], [4.495, 8.414, 21.766], [2.744, 2.05, 21.478], [6.243, 7.302, 21.484], [2.74, 9.825, 21.282], [10.202, 3.865, 15.563], [6.196, 2.559, 19.101], [0.99, 9.784, 23.235], [0.994, 6.977, 23.295], [6.735, 9.948, 17.012], [4.316, 3.409, 19.59], [0.993, 8.414, 21.765], [4.415, 5.275, 16.646], [7.993, 3.17, 21.772], [9.606, 3.928, 18.736], [7.994, 6.978, 23.298], [4.494, 3.165, 21.769], [0.729, 4.568, 17.202], [4.925, 5.917, 18.456], [0.994, 1.725, 23.294], [9.741, 5.831, 22.873], [6.245, 2.052, 21.483], [8.094, 8.881, 19.589], [9.381, 10.559, 19.305], [6.244, 5.83, 22.873], [9.743, 2.053, 21.481], [0.992, 4.535, 23.24], [5.039, 0.297, 11.459], [4.58, 0.73, 16.332], [2.823, 5.401, 18.664], [2.743, 7.299, 21.48], [1.21, 3.393, 19.656], [7.992, 8.419, 21.769], [6.204, 2.237, 17.149], [2.876, 2.424, 14.472], [6.065, 0.884, 14.94], [6.942, 5.966, 15.613], [2.29, 9.544, 14.189], [6.293, 4.549, 18.182], [6.399, 8.183, 15.839], [1.129, 1.988, 18.891], [10.859, 9.55, 15.2], [4.182, 2.849, 15.723], [7.842, 1.292, 16.113], [5.556, 10.115, 13.338], [9.529, 5.501, 14.918], [4.629, 0.409, 18.504], [8.456, 6.364, 15.449], [4.535, 6.126, 12.929], [2.753, 4.142, 19.754], [1.754, 3.562, 15.069]]}, "notes_on_the_results": {"known_limit": "Where our DFT code holds a lanthanide's 4f shell in the core, it uses pslibrary's PAW files with an added f projector. That projector was set by agreement with VASP, so a repeat in VASP isn't wholly independent. "}, "run_times": ["melt and quench of 2 cells with the learned potential PET-MAD, 64 runs (162 atoms): 2,083 to 5,245 s each on 4 vCPUs (AMD EPYC, Intel Xeon).", "r²SCAN relaxation in our DFT code, 128 runs (162 atoms): 116 to 1,040 s each on 16 vCPUs (AMD EPYC, Intel Xeon).", "HSE06 single point in our DFT code, 4 runs (162 atoms): 441 to 1,067 s each on 16 vCPUs (AMD EPYC, Intel Xeon)."]}